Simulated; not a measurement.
{"formula": "Rh5Pt4Zn", "space_group": "Pmmm", "property": "orbital make-up of the electronic states", "method": {"name": "r²SCAN, with Löwdin's projections of the states", "program": "our DFT code", "known_error": "In our tests on 61 crystals, our DFT code and VASP agreed within 0.05 eV on a centre and 1 point on a share nine times in ten, but another choice of orbitals often changes a share by 10 to 60% of itself, and typically moves a centre by 0.1 eV, or by 0.3 for an early metal's d and 0.7 for a metal's p."}, "notes": ["Our DFT code projects the states on free atoms' orbitals, made orthogonal by Löwdin's method, and our own script averages over energy, so counts and shares are approximate.", "A shell's centre is the mean energy of the middle 80% of its filled states, over all its element's atoms, and its marks are the means around their 10% and 90% points. Its count includes its share of the bonds, so a formally empty shell has one too.", "In our tests against measurement (in arXiv:1505.05245 and arXiv:2007.11150), r²SCAN put the d states of Zn and Cd 1.6 to 3.2 eV too high.", "Energies are from the Fermi level, and states are counted down to −12 eV, or −17 for Zn 3d. A shell may have gaps between its marks, so its centre is a mean and needn't be a level. Weight in a distant band can pull a mark far out, and the centre too.", "Densities of states are of both spins, and are converged to about 5%, except beside narrow peaks and in dips. Those at the Fermi level are averaged over about 0.1 eV, so beside a steep edge they take in its tail.", "The rest of the states lies in shells that aren't named, such as most elements' outer s, or in no orbital, as between the atoms. Most metals' empty p shells aren't projected on, so their neighbours' counts and shares take in part of that weight.", "These states are calculated without spin–orbit coupling, which would split Pt 5d."], "structure": {"cell": {"a": 2.736, "b": 3.83, "c": 13.667}, "sites": [["Rh", "1a", 0, 0, 0], ["Rh", "2q", 0, 0, 0.2029], ["Rh", "2q", 0, 0, 0.4037], ["Pt", "2t", 0.5, 0.5, 0.101], ["Pt", "2t", 0.5, 0.5, 0.3049], ["Zn", "1h", 0.5, 0.5, 0.5]], "relaxed_in": "r²SCAN", "starting_structure": "a calculated one from the Alexandria database"}, "values": {"filled_shells": {"Rh 4d": {"electrons_per_atom": 8.3, "centre_eV": -2.69, "lower_mark_eV": -5.6, "upper_mark_eV": -0.5}, "Pt 5d": {"electrons_per_atom": 8.9, "centre_eV": -3.84, "lower_mark_eV": -6.1, "upper_mark_eV": -0.9}, "Zn 3d": {"electrons_per_atom": 10.0, "centre_eV": -7.23, "lower_mark_eV": -7.6, "upper_mark_eV": -6.2}}, "states_at_the_fermi_level_per_eV_per_atom": 1.48, "mean_states_per_eV_per_atom_in_ranges_from_the_fermi_level": {"−1.5 to 0 eV": 1.27, "−0.3 to 0 eV": 1.43, "0 to 0.3 eV": 1.47, "0 to 1.5 eV": 0.74}, "shares_at_the_fermi_level_percent": {"Rh 4d": 60, "Pt 5d": 35, "the rest": 5}, "states_at_the_fermi_level_per_eV_per_atom_of_its_element": {"Rh 4d": 1.78, "Pt 5d": 1.31, "Zn 3d": 0.032}}, "ground_state": {"method": "r²SCAN", "program": "our DFT code", "energy_above_hull_meV_per_atom": 76, "magnetic_order": "none"}, "notes_on_the_results": {"notes": ["Within 1.5 eV of the Fermi level the density of states, per eV and atom and averaged over about 0.1 eV, is highest (1.49) at +0.15 eV. Within 1.5 eV of the Fermi level it is lowest (0.25) at the upper end of that range."]}, "run_times": {"this_property": ["Our DFT code, r²SCAN single point with density of states (10 atoms, 351 k-points, 2,040-point k-mesh for the density of states): 34 s on 16 vCPUs (Intel Xeon)."]}}